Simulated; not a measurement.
{"formula": "Ba6Al4(B6O13)(B6O14)(BO3)2", "space_group": "P-1", "property": "relaxed structure and ground state", "method": {"name": "r²SCAN0", "program": "dft", "in_general": "The crystal is relaxed with density functional theory in a plane-wave PAW code, using r²SCAN0, a hybrid of r²SCAN with a quarter of exact exchange, with spin. DFT starts from a learned potential's guess (PET-MAD or PET-OMat) where that lies near the starting structure, and from the starting structure too where the guess goes far. A few collinear magnetic orders are tried wherever a moment survives, and the relaxation keeps the starting symmetry unless such an order lowers it. All this is at 0 K, for perfectly ordered crystals, without zero-point energy, spin–orbit coupling, a Hubbard U or long-range dispersion forces. Here r²SCAN relaxes each crystal first and searches its magnetic orders. r²SCAN0 then relaxes it again on a coarser k-mesh, and its energy is corrected to the usual mesh by the change that r²SCAN shows between the two. In HSE06, where we tested it, that leaves an error of about 2 meV per atom in an insulator, and up to 20 in a metal. Where both functionals give a crystal no moments and a gap of over 0.15 eV, and r²SCAN shows that the coarser mesh displaces its structure, that is corrected in the same way."}, "values": {"volume_Å3_per_atom": 12.4, "density_g_per_cm3": 3.79, "formation_energy_eV_per_atom": -3.021, "band_gap_eV": 7.35, "least_direct_gap_eV": 7.35, "magnetic_order": "none"}, "structure": {"cell": {"a": 6.992, "b": 13.873, "c": 14.688, "alpha": 86.71, "beta": 88.99, "gamma": 83.5}, "sites": [["Ba", "2i", 0.0437, 0.1456, 0.2429], ["Ba", "2i", 0.0527, 0.6395, 0.2418], ["Ba", "2i", 0.2097, 0.9042, 0.4538], ["Ba", "2i", 0.2161, 0.4082, 0.4529], ["Ba", "2i", 0.4278, 0.8857, 0.1752], ["Ba", "2i", 0.4388, 0.3903, 0.1718], ["Al", "2i", 0.0503, 0.5921, 0.9662], ["Al", "2i", 0.0615, 0.1794, 0.9576], ["Al", "2i", 0.2809, 0.6425, 0.627], ["Al", "2i", 0.288, 0.141, 0.6279], ["B", "2i", -0.0019, 0.6094, 0.7705], ["B", "2i", 0.0097, 0.1156, 0.774], ["B", "2i", 0.1564, 0.6713, 0.4452], ["B", "2i", 0.1603, 0.1693, 0.447], ["B", "2i", 0.2299, 0.367, 0.9334], ["B", "2i", 0.2544, 0.8617, 0.9248], ["B", "2i", 0.4132, 0.4462, 0.6483], ["B", "2i", 0.4189, 0.1181, 0.035], ["B", "2i", 0.4256, 0.625, 0.0355], ["B", "2i", 0.4269, 0.9448, 0.6488], ["B", "2i", 0.4295, 0.7233, 0.3394], ["B", "2i", 0.4295, 0.2265, 0.3391], ["B", "2i", 0.4737, 0.3735, 0.8032], ["B", "2i", 0.4976, 0.1264, 0.1994], ["O", "2i", 0.0452, 0.3661, 0.1408], ["O", "2i", 0.0468, 0.8438, 0.1431], ["O", "2i", 0.0707, 0.8559, 0.9474], ["O", "2i", 0.0703, 0.5943, 0.4248], ["O", "2i", 0.0794, 0.092, 0.4224], ["O", "2i", 0.0802, 0.3034, 0.9645], ["O", "2i", 0.094, 0.9484, 0.2609], ["O", "2i", 0.1092, 0.4492, 0.2708], ["O", "2i", 0.1165, 0.4607, 0.95], ["O", "2i", 0.1435, 0.6548, 0.7266], ["O", "2i", 0.1654, 0.1516, 0.7314], ["O", "2i", 0.163, 0.1956, 0.5357], ["O", "2i", 0.1717, 0.7014, 0.5319], ["O", "2i", 0.2281, 0.7286, 0.374], ["O", "2i", 0.2348, 0.2304, 0.3802], ["O", "2i", 0.2873, 0.6247, 0.9733], ["O", "2i", 0.2943, 0.1179, 0.9666], ["O", "2i", 0.2916, 0.3507, 0.8415], ["O", "2i", 0.3103, 0.8586, 0.8359], ["O", "2i", 0.3427, 0.5229, 0.5933], ["O", "2i", 0.352, 0.0212, 0.5952], ["O", "2i", 0.3732, 0.1032, 0.1245], ["O", "2i", 0.3965, 0.5985, 0.1256], ["O", "2i", 0.3915, 0.8714, 0.9897], ["O", "2i", 0.398, 0.3512, 0.994], ["O", "2i", 0.4065, 0.2098, 0.2415], ["O", "2i", 0.4212, 0.7063, 0.242], ["O", "2i", 0.443, 0.8543, 0.6166], ["O", "2i", 0.4506, 0.3574, 0.6124], ["O", "2i", 0.4452, 0.4588, 0.738], ["O", "2i", 0.4855, 0.9581, 0.7356], ["O", "2i", 0.4959, 0.8155, 0.3528], ["O", "2i", 0.4988, 0.6823, 0.6515]], "relaxed_in": "r²SCAN0", "starting_structure": "a measured one from the Crystallography Open Database", "before_relaxation": {"space_group": "P-1", "cell": {"a": 7.007, "b": 13.88, "c": 14.702, "alpha": 86.48, "beta": 88.99, "gamma": 83.46}, "sites": [["Ba", "2i", 0.0414, 0.1458, 0.2423], ["Ba", "2i", 0.0496, 0.6409, 0.242], ["Ba", "2i", 0.2122, 0.9055, 0.4539], ["Ba", "2i", 0.2159, 0.408, 0.4531], ["Ba", "2i", 0.428, 0.8879, 0.175], ["Ba", "2i", 0.4365, 0.3904, 0.172], ["Al", "2i", 0.0504, 0.5927, 0.965], ["Al", "2i", 0.0606, 0.1786, 0.9574], ["Al", "2i", 0.2824, 0.6418, 0.6267], ["Al", "2i", 0.2862, 0.1408, 0.6279], ["B", "2i", 0.0008, 0.6096, 0.7693], ["B", "2i", 0.009, 0.1146, 0.7731], ["B", "2i", 0.1579, 0.671, 0.4459], ["B", "2i", 0.1603, 0.1692, 0.4467], ["B", "2i", 0.2328, 0.3674, 0.932], ["B", "2i", 0.2532, 0.8631, 0.9257], ["B", "2i", 0.4165, 0.4451, 0.6478], ["B", "2i", 0.4184, 0.1189, 0.0344], ["B", "2i", 0.4239, 0.6253, 0.0346], ["B", "2i", 0.4251, 0.9444, 0.6487], ["B", "2i", 0.4297, 0.7249, 0.3384], ["B", "2i", 0.431, 0.2268, 0.3397], ["B", "2i", 0.4791, 0.3731, 0.8033], ["B", "2i", 0.4978, 0.1275, 0.1992], ["O", "2i", 0.0455, 0.3628, 0.1416], ["O", "2i", 0.0495, 0.8474, 0.1429], ["O", "2i", 0.0704, 0.8541, 0.9475], ["O", "2i", 0.0718, 0.5944, 0.4251], ["O", "2i", 0.0781, 0.0927, 0.4229], ["O", "2i", 0.0804, 0.3062, 0.963], ["O", "2i", 0.0959, 0.9496, 0.2626], ["O", "2i", 0.1057, 0.45, 0.2699], ["O", "2i", 0.1167, 0.4602, 0.9514], ["O", "2i", 0.1481, 0.6542, 0.7271], ["O", "2i", 0.1618, 0.1524, 0.731], ["O", "2i", 0.1637, 0.197, 0.5353], ["O", "2i", 0.1713, 0.7014, 0.5326], ["O", "2i", 0.2299, 0.7291, 0.3744], ["O", "2i", 0.2335, 0.2306, 0.3796], ["O", "2i", 0.2888, 0.6241, 0.9712], ["O", "2i", 0.2939, 0.117, 0.9666], ["O", "2i", 0.2939, 0.3541, 0.84], ["O", "2i", 0.3095, 0.8564, 0.8363], ["O", "2i", 0.3438, 0.5227, 0.5926], ["O", "2i", 0.3489, 0.0215, 0.5949], ["O", "2i", 0.373, 0.1035, 0.1245], ["O", "2i", 0.3898, 0.5997, 0.1251], ["O", "2i", 0.3916, 0.869, 0.9908], ["O", "2i", 0.3989, 0.3515, 0.9935], ["O", "2i", 0.407, 0.2103, 0.2415], ["O", "2i", 0.4196, 0.7079, 0.2417], ["O", "2i", 0.4431, 0.8547, 0.616], ["O", "2i", 0.448, 0.356, 0.6131], ["O", "2i", 0.4587, 0.4586, 0.7366], ["O", "2i", 0.4843, 0.9577, 0.7363], ["O", "2i", 0.4966, 0.8169, 0.3523], ["O", "2i", 0.4998, 0.6813, 0.6508]]}}, "measured": ["The calculation began from the structure of COD 1560698 (Chen et al., Journal of Solid State Chemistry, 2016, doi:10.1016/j.jssc.2016.10.014)."], "notes_on_the_results": {"notes": ["Relaxed Ba₆Al₄(B₆O₁₃)(B₆O₁₄)(BO₃)₂: space group P-1, 114 atoms in the primitive cell, 12.40 Å³ per atom, 3.79 g/cm³", "Neighbours: Ba1 and Ba2 have 9 O at 2.64 to 3.33 Å [1 more O at 3.45 to 3.49 Å]. Ba3 and Ba4 have 10 O at 2.67 to 3.40 Å [more O from 3.88 Å]. Ba5 has 9 O at 2.63 to 3.16 Å [1 more O at 3.64 Å]. Ba6 has 9 O (8 at 2.68 to 2.91 and 1 at 3.28 Å) [1 more O at 3.70 Å]. Al1 has 5 O at 1.76 to 1.95 Å. Al2, Al3 and Al4 have 4 O at 1.72 to 1.76 Å [AlO₄ tetrahedron, angles 103 to 116°]. B1, B2, B3, B4, B6, B7, B8, B9 and B10 have 3 O at 1.33 to 1.40 Å. B5, B11, B12, B13 and B14 have 4 O at 1.42 to 1.49 Å. O1, O20 and O21 have 1 B at 1.35 to 1.38 Å, 1 Al at 1.76 Å (B–O–Al 126 to 134°) and 2 Ba (1 at 2.86 to 2.96 and 1 at 3.33 to 3.40 Å). O2, O10, O11, O12 and O13 have 1 B at 1.37 to 1.40 Å, 1 Al at 1.72 to 1.74 Å (B–O–Al 130 to 138°) and 2 Ba at 2.84 to 3.28 Å. O3, O16 and O17 have 1 B at 1.33 to 1.34 Å, 1 Al at 1.74 to 1.77 Å (B–O–Al 128 to 139°) and 1 Ba at 2.82 to 2.92 Å. O4, O5, O7 and O8 have 1 B at 1.34 Å and 3 Ba at 2.64 to 2.97 Å. O6 has 1 B at 1.49 Å, 2 Al at 1.75 and 1.95 Å and 1 Ba at 3.21 Å. O9 has 1 B at 1.47 Å and 2 Al at 1.86 Å. O14, O15, O22, O23, O26 and O27 have 2 B at 1.36 to 1.49 Å (120 to 130° apart) and 2 Ba at 2.63 to 3.05 Å. O18, O19, O24, O25, O28, O29, O30 and O31 have 2 B at 1.36 to 1.48 Å (118 to 125° apart) and 1 Ba at 2.71 to 2.92 Å. O32 and O33 have 1 B at 1.43 Å, 1 Al at 1.72 to 1.73 Å (B–O–Al 137°) and 2 Ba at 2.70 to 2.76 Å. The shortest Al–Al distance is 2.85 Å, Ba–B 3.14 Å and Ba–Al 3.52 Å.", "Formation energy: −3.021 eV per atom, from bcc Ba (space group Im-3m), fcc Al (space group Fm-3m), α-rhombohedral B (space group R-3m) and O₂ molecules.", "Magnetism: no moments.", "r²SCAN had relaxed the crystal to 12.56 Å³ per atom.", "Band gap (r²SCAN0): 7.35 eV, direct, at Γ. On this structure r²SCAN's gap is 5.19 eV, and direct."]}, "run_times": {"this_calculation": ["The learned potential PET-MAD, first guess at the structure, which DFT may not use (114 atoms): 1.8 min on 4 vCPUs (AMD EPYC).", "r²SCAN single point, 4 runs (114 atoms): from 15 s (3 k-points) to 92 s (32 k-points) on 16 vCPUs (AMD EPYC), summing to 3.8 min.", "r²SCAN relaxation (114 atoms, 8 k-points, 8 steps): 67 s on 16 vCPUs (AMD EPYC).", "r²SCAN0 relaxation (114 atoms, 3 k-points, 9 steps): 6.5 min on 32 vCPUs (Intel Xeon).", "r²SCAN single point with band energies, 2 runs (114 atoms, 8 k-points): 26 s (bands at 7 k-points) and 1.8 min (bands at 42 k-points) on 16 vCPUs (AMD EPYC).", "r²SCAN0 single point (114 atoms, 3 k-points): 49 s on 32 vCPUs (AMD EPYC).", "Together these used 5.9 vCPU-hours."]}}